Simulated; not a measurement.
{"formula": "Ca3Cu2O5", "space_group": "Immm", "property": "core-level binding energy in X-ray photoemission", "of": {"line": "O 1s"}, "method": {"name": "HSE06 without the valence electrons' spin–orbit coupling, with a core electron taken out of one atom in a supercell of 80 atoms, and the valence electrons relaxed (ΔSCF)", "program": "dft", "known_error": "In our tests without moments, this calculation in HSE06 missed 25 measured lines of B to Ti by 0.45 eV on average, mostly on the low side."}, "notes": ["The spins were started in the crystal's antiferromagnetic order.", "Counted from the valence band's top, an energy tells as much of that top as of the atom's charge, and a spectrum that is counted from the Fermi level would lie higher.", "The sites of O are numbered as the structure lists them, and a value without a site is the mean over its atoms.", "The energies are the calculation's own, with no measured line to set their scale. In the supercell, the DFT code's search for a lower state of the electrons was off. Satellites, vibrations and surfaces are left out.", "The remaining notes are on the crystal's structure and ground state.", "r²SCAN can choose the wrong magnetic order, or give one to a crystal that really has none."], "caution": "The crystal's structure or ground state is in some doubt; see the notes after the results.", "structure": {"cell": {"a": 3.215, "b": 3.801, "c": 19.801}, "sites": [["Ca", "2a", 0, 0, 0], ["Ca", "4i", 0, 0, 0.188], ["Cu", "4i", 0, 0, 0.4024], ["O", "2c", 0.5, 0.5, 0], ["O", "4i", 0, 0, 0.3046], ["O", "4j", 0.5, 0, 0.0961]], "relaxed_in": "r²SCAN", "starting_structure": "a calculated one, made by putting other elements into a structure from the Materials Project or the Crystallography Open Database and relaxing it with the learned potential PET-OMat"}, "values": {"binding_energy_from_the_valence_band_top_eV": 526.91, "binding_energy_from_the_valence_band_top_by_site_eV": {"O1": 526.95, "O2": 526.64, "O3": 527.16}, "counted_from": "the valence band's top"}, "ground_state": {"method": "r²SCAN", "program": "dft", "energy_above_hull_meV_per_atom": 4, "magnetic_order": "antiferromagnetic"}, "notes_on_the_results": {"notes": ["The same calculation in plain r²SCAN gives a mean of 528.59 eV. Part of that difference is the core's own, and alike in all of the element's crystals.", "The hole leaves the supercell charged. The DFT code adds 0.32 eV for its periodic images, with the electrons' permittivity of 4.0 to 10.0 that it gives in PBEsol+U.", "The remaining notes are on the crystal's structure and ground state.", "Without a U, the gap in r²SCAN of a compound with moments on an open d shell can be several times too narrow."]}, "run_times": {"this_property": ["HSE06 single point (20 atoms, 32 k-points, spin-polarised): 72 s on 16 vCPUs (AMD EPYC).", "PBEsol+U DFPT permittivity and Born charges with their ground state (20 atoms, 162 k-points, further k-points of its own for the field's response, spin-polarised): 4.2 min on 16 vCPUs (AMD EPYC).", "pydefect, image-charge correction: 2 s on 4 vCPUs (Intel Xeon).", "HSE06 ΔSCF core-level binding energy from a ground state and a core-hole run, 3 runs (80 atoms, 8 k-points, spin-polarised): 73 to 91 min each on 32 vCPUs (Intel Xeon), summing to 4.1 h.", "r²SCAN single point (20 atoms, 32 k-points, spin-polarised): 25 s on 4 vCPUs (AMD EPYC).", "r²SCAN ΔSCF core-level binding energy from a ground state and a core-hole run, 3 runs (80 atoms, 8 k-points, spin-polarised): 4.3 to 5.0 min each on 16 vCPUs (AMD EPYC), summing to 14 min.", "Together these used 136 vCPU-hours."]}}